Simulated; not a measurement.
{"title": "Dissociative adsorption, on bare anatase TiO₂(101): AlCl₃ monomer dissociates at its bond to Cl", "sort": "dissociative adsorption", "process": "Steps of this sort occur in chemical vapour and atomic layer deposition. These molecules and this surface are one of many combinations that were calculated for comparison, and need not be a working process.", "equation": "AlCl₃ → AlCl₂* + Cl*", "notation": "A star marks what is bound to the surface. AlCl₃ arrives as a monomer. Such compounds can form dimers or chains, and the energies leave out what it takes to part those.", "surface": "bare anatase TiO₂(101)", "molecules": ["AlCl₃, aluminium trichloride"], "series": [{"series": "on several surfaces: AlCl₃ monomer dissociates at its bond to Cl", "what_changes": "the surface", "here": "bare anatase TiO₂(101)"}, {"series": "on bare anatase TiO₂(101): MCl₃ dissociates at its bond to Cl", "what_changes": "the central atom M", "here": "Al (monomer)"}, {"series": "on bare anatase TiO₂(101): AlL₃ dissociates at its bond to L", "what_changes": "the ligand L", "here": "Cl (monomer)"}], "method": {"slab": "The slab was cut from the bulk crystal, with 4 corrugated layers, of which the lowest is held. Its back is bare and relaxed. The cell has r²SCAN+rVV10's own lattice constants. For this record DFT relaxed all but the 36 held atoms of the slab's 144 (Ti₄₈O₉₆), in a periodic cell of 11.33 by 10.25 Å at 90° (1.16 nm²) that is 27.5 Å high. Any DFT that went into making the slab beforehand, as for its lattice constants, was done in our DFT code, another plane-wave PAW code.", "dft": "Plane-wave PAW DFT in VASP 6.6.1, with a cutoff of 500 eV, the Γ point alone, Gaussian smearing of 0.01 eV and a dipole correction. Each gas is one molecule in a box, at the same cutoff. The PAW datasets are VASP's Al, Cl_h, O_GW_new and Ti_sv_GW, whose projectors are applied in real space on slabs. Structures were converged on r²SCAN+rVV10's own forces, to 0.03 eV/Å unless a doubt says otherwise, by our optimiser, in which a learned potential only chooses the next point. Each energy is then a single point from a fresh start, with its total moment held at a whole number. Where a closed shell on a slab had orbitals that polarise easily, or a narrow gap, a start with opposed moments was tried too, and a triplet if that won, if the gap was narrow or, in r²SCAN+rVV10, if one atom had filled and empty levels close together. A molecule with a small gap was tried at other total moments. Other methods began from r²SCAN+rVV10's moments, and on a slab kept an open shell's total. The lowest state is given, and that search can miss a lower one. The values in HSE06-D3(BJ), rev-vdW-DF2 and RPBE are such single points on r²SCAN+rVV10's structures, and not those methods' own minima or saddles. RPBE has no dispersion term, so can put a state that dispersion binds, as it does a large adsorbed molecule, far too high. Short launches in RPBE start each run, seed its spins, and print the charges of r²SCAN+rVV10's orbitals, which they then hold still. Their energies and forces, of which VASP can warn, aren't used.", "search": "Paths were searched with the potential PET-MAD (PET-MAD-S 1.6, learned from r²SCAN without spin), with D3(BJ) added. From 10 choices of reacting atoms it relaxed 198 poses with the bonds half made, tried to climb from 14 of them to saddles, and drove the bonds from 20 other starts, and found 23 paths, repeats included. The choices were of these sorts: with the molecule's Al brought to an O atom bonded to two Ti, and its Cl to a Ti atom bonded to five O, across the bond between those; with the molecule's Al brought to an O atom bonded to two Ti, and its Cl to a Ti atom bonded to five O; with the molecule's Al brought to an O atom bonded to three Ti, and its Cl to a Ti atom bonded to five O, across the bond between those; with the molecule's Al brought to an O atom bonded to three Ti, and its Cl to a Ti atom bonded to five O. A second learned potential made 128 further searches for saddles and relaxed 200 poses of the adsorbed gas. 4 of the lowest paths were then tried in DFT. The record gives one that runs downhill from the gas if there is one, and otherwise the lowest, preferring those without side reactions. Each saddle has a negative curvature in DFT, and was followed down on both sides. A lower path, or another reaction altogether, may exist. Any barrier between the gas and the path's start wasn't searched for in DFT.", "zero_point_terms": "They are harmonic, from the vibrations of 11 atoms at and around the reacting bonds, with all the others held. Each is for r²SCAN+rVV10's own states, and needn't suit a method whose value is between others. DFT's are from central differences of 0.03 Å, which soften the turning of an X–H, so that a free H₂'s or HF's reads up to about 200i cm⁻¹. "}, "known_errors": ["This sort of step missed our check against measurements. Against 2 measured activation energies of water's and methanol's sticking on Si(001), with zero-point terms added, r²SCAN+rVV10 was off by 0.45 eV on average (123% of their mean size), and too low in each. On the same structures the error was 0.27 eV (74%) in HSE06-D3(BJ), 0.33 eV (92%) in rev-vdW-DF2, 0.15 eV (40%) in RPBE. An apparent activation energy of sticking is only a rough measure of the saddle's energy from the gas. No precursor was checked. These checks, and any counts of repeated searches, are from calculations in our DFT code, another code. On our DFT code's structures for 81 cases, VASP's barriers and energies differed from that code's by a mean 0.016 eV in r²SCAN+rVV10 (1.4% of their mean size), by 0.009 eV or less in HSE06-D3(BJ) and RPBE (under 1%), and by 0.031 eV in rev-vdW-DF2 (3%). In the 38 quickest of 64 cases that were repeated whole, r²SCAN+rVV10's values differed by a median 0.013 eV (1%). But three of those searches ended with another path or site, and had values up to fourfold, or 1.5 eV, apart.", "In 97 random steps of this kind, searched with one potential, a second search with twice the tries found a path more than 0.1 eV lower, or one with no barrier, in 16, where barriers averaged 0.9 eV. Three slower ones hadn't ended, and neither search can find a mechanism that wasn't among its routes.", "In our DFT code, a finer k-mesh moved barriers and reaction energies by under 0.01 eV on average (under 1%), and by 0.17 eV at most.", "Energies are electronic ones, extrapolated to no smearing, with no zero-point, thermal or entropy terms and no spin–orbit coupling. They hold for this slab and coverage, and the slab's size wasn't varied for this case."], "reacting_bonds": {"site_and_mechanism": "with the molecule's Al brought to an O atom bonded to two Ti, and its Cl to a Ti atom bonded to five O, across the bond between those", "bonds_to_form": ["Al145–O139", "Cl147–Ti133"], "bonds_to_break": ["Al145–Cl147"], "bonds_free_to_break_or_stay": ["O139–Ti133"]}, "outcome": "Two saddles were found on the path.", "values": [{"quantity": "barrier", "definition": "The energy of saddle 1 less that of the path's start. It's the path's largest rise from a minimum to a later saddle.", "eV": {"r²SCAN+rVV10": 0.98, "HSE06-D3(BJ)": 0.95, "rev-vdW-DF2": 0.94, "RPBE": 0.89}, "agreement": "The slab's 3 methods with dispersion span 0.04 eV, or 4% of r²SCAN+rVV10's value.", "zero_point_term_to_add_eV": {"r²SCAN+rVV10": 0.0}}, {"quantity": "saddle's energy from the gas", "definition": "The energy of saddle 1 less that of the reactants apart. It's negative where the saddle lies below the gas's level.", "eV": {"r²SCAN+rVV10": -1.76, "HSE06-D3(BJ)": -1.91, "rev-vdW-DF2": -1.48, "RPBE": -0.37}, "agreement": "The slab's 3 methods with dispersion agree on the sign, and span 0.43 eV, or 24% of r²SCAN+rVV10's value. RPBE, without dispersion, has the same sign as r²SCAN+rVV10.", "zero_point_term_to_add_eV": {"r²SCAN+rVV10": 0.03}}, {"quantity": "reverse barrier", "definition": "The energy of saddle 1 less that of the path's end. It's the largest such rise on the way back from the path's end.", "eV": {"r²SCAN+rVV10": 0.9, "HSE06-D3(BJ)": 0.86, "rev-vdW-DF2": 0.8, "RPBE": 0.46}, "agreement": "The slab's 3 methods with dispersion span 0.10 eV, or 11% of r²SCAN+rVV10's value.", "zero_point_term_to_add_eV": {"r²SCAN+rVV10": -0.01}}, {"quantity": "adsorption energy", "definition": "The energy of the path's start less that of the reactants apart. It's negative where the gas binds, before it reacts. Places near the reacting sites were searched, and DFT also began from the lowest pose of a separate search over the whole face.", "eV": {"r²SCAN+rVV10": -2.74, "HSE06-D3(BJ)": -2.86, "rev-vdW-DF2": -2.41, "RPBE": -1.26}, "agreement": "The slab's 3 methods with dispersion agree on the sign, and span 0.45 eV, or 16% of r²SCAN+rVV10's value. RPBE, without dispersion, has the same sign as r²SCAN+rVV10.", "zero_point_term_to_add_eV": {"r²SCAN+rVV10": 0.03}}, {"quantity": "reaction energy", "definition": "The energy of the path's end less that of the reactants apart. It's negative where the step releases energy. The product is the minimum in which this path ends, and may not be the lowest.", "eV": {"r²SCAN+rVV10": -2.65, "HSE06-D3(BJ)": -2.77, "rev-vdW-DF2": -2.27, "RPBE": -0.83}, "agreement": "The slab's 3 methods with dispersion agree on the sign, and span 0.50 eV, or 19% of r²SCAN+rVV10's value. RPBE, without dispersion, has the same sign as r²SCAN+rVV10.", "zero_point_term_to_add_eV": {"r²SCAN+rVV10": 0.04}}, {"quantity": "reaction energy to the lowest product found", "definition": "The same equation's energy, to the lowest product of a separate search over sites and conformers, which a learned potential proposed and DFT relaxed. No path to that product was calculated. This case's series take this value. Its route or site, before it relaxed: with the molecule's Al brought to an O atom bonded to two Ti, and its Cl to a Ti atom bonded to five O. In it Ti135 is bonded to O141, O129, O131, O111, O122 and Cl146; O139 is bonded to Al145, Ti133 and Ti115; Al145 is bonded to O139, O142, Cl148 and Cl147; Cl146 is bonded to Ti135.", "eV": {"r²SCAN+rVV10": -2.81, "HSE06-D3(BJ)": -2.91, "rev-vdW-DF2": -2.44, "RPBE": -1.08}, "agreement": "The slab's 3 methods with dispersion agree on the sign, and span 0.47 eV, or 17% of r²SCAN+rVV10's value. RPBE, without dispersion, has the same sign as r²SCAN+rVV10."}], "rate_constants": {"about": "log₁₀ of rates in s⁻¹ over one saddle at one site, by harmonic transition-state theory. Each takes its method's energies, and r²SCAN+rVV10's quantum vibrations of the atoms that the zero-point terms cover, with those under 50 cm⁻¹ raised to that. The spread is that of the methods with dispersion. It isn't the whole error, since tunnelling, other paths, anharmonic motion and the other atoms' entropy are left out. None is given where a barrier is too low for the theory, or from a molecule that the method binds by under 3kT. They haven't been checked against measurements, and aren't rates of growth or etching.", "tables": [{"of": "From the path's start over saddle 1. The molecule can desorb instead, so this doesn't rank gases by how readily they react.", "rates": [{"celsius": 100, "log10_per_second": {"r²SCAN+rVV10": -0.7, "HSE06-D3(BJ)": -0.3, "rev-vdW-DF2": -0.1, "RPBE": 0.6}, "spread_in_decades": 0.6}, {"celsius": 200, "log10_per_second": {"r²SCAN+rVV10": 2.1, "HSE06-D3(BJ)": 2.4, "rev-vdW-DF2": 2.6, "RPBE": 3.1}, "spread_in_decades": 0.5}, {"celsius": 300, "log10_per_second": {"r²SCAN+rVV10": 3.9, "HSE06-D3(BJ)": 4.2, "rev-vdW-DF2": 4.3, "RPBE": 4.8}, "spread_in_decades": 0.4}, {"celsius": 400, "log10_per_second": {"r²SCAN+rVV10": 5.2, "HSE06-D3(BJ)": 5.4, "rev-vdW-DF2": 5.5, "RPBE": 5.9}, "spread_in_decades": 0.3}]}, {"of": "Backwards from the path's end over saddle 1.", "rates": [{"celsius": 100, "log10_per_second": {"r²SCAN+rVV10": 0.8, "HSE06-D3(BJ)": 1.3, "rev-vdW-DF2": 2.2, "RPBE": 6.7}, "spread_in_decades": 1.4}, {"celsius": 200, "log10_per_second": {"r²SCAN+rVV10": 3.4, "HSE06-D3(BJ)": 3.8, "rev-vdW-DF2": 4.5, "RPBE": 8.0}, "spread_in_decades": 1.1}, {"celsius": 300, "log10_per_second": {"r²SCAN+rVV10": 5.1, "HSE06-D3(BJ)": 5.4, "rev-vdW-DF2": 5.9, "RPBE": 8.9}, "spread_in_decades": 0.8}, {"celsius": 400, "log10_per_second": {"r²SCAN+rVV10": 6.2, "HSE06-D3(BJ)": 6.5, "rev-vdW-DF2": 7.0, "RPBE": 9.5}, "spread_in_decades": 0.8}]}]}, "notes": ["HSE06-D3(BJ)'s exact exchange is on VASP's coarser grid (PRECFOCK = Fast). "], "states": {"about": "All of these are r²SCAN+rVV10's, unless a key names another method. An atom's number is its place in the cell, and a bonded neighbour is any atom within about 1.3 times the sum of the covalent radii, which at a saddle can be a mere contact. Energies count from the surface before the step, with any arriving gas far away. An imaginary wavenumber is from DFT's curvature along a direction that the optimiser's model gave, so its size is roughly a lower limit. A slab's gap and edges are those of the whole thin slab at its k-points, surface states and underside included, so they aren't the material's own. Where a molecule has no bound empty level, its LUMO is a state of its box. The dipole is the whole cell's, and is positive where its positive end is on top. Bader's charges are from VASP's smooth valence density, in basins that critic2 found, and in tests lay up to 0.23 e from those of our DFT code (about 6% of Si's, and 10% of H's). ", "in_order": [{"state": "the surface before the step", "is": "a minimum", "lengths_Å": {"O139–Ti133": 1.82}, "bonded_neighbours_Å": {"Ti133": "O109 1.77, O139 1.82, O127 1.97, O128 1.97, O123 2.03", "O139": "Ti133 1.82, Ti115 1.83"}, "bader_charges_e": {"Ti133": 2.27, "O139": -1.03}, "gap_eV": {"r²SCAN+rVV10": 2.89, "HSE06-D3(BJ)": 4.04}, "band_edges_from_the_vacuum_eV": {"r²SCAN+rVV10": {"highest_filled": -7.86, "lowest_empty": -4.97}, "HSE06-D3(BJ)": {"highest_filled": -8.58, "lowest_empty": -4.55}}, "dipole_e_Å": 0.0}, {"state": "the arriving gas", "is": "a molecule of AlCl₃", "lengths_Å": {"Al145–Cl147": 2.06}, "bonded_neighbours_Å": {"Al145": "Cl148 2.06, Cl147 2.06, Cl146 2.06", "Cl147": "Al145 2.06"}, "bader_charges_e": {"Al145": 2.36, "Cl147": -0.79}, "homo_lumo_gap_eV": {"r²SCAN+rVV10": 6.52, "HSE06-D3(BJ)": 7.16}}, {"state": "the path's start", "is": "a minimum", "energy_eV": -2.74, "lengths_Å": {"Al145–O139": 1.78, "Cl147–Ti133": 4.96, "Al145–Cl147": 2.18, "O139–Ti133": 1.95}, "bonded_neighbours_Å": {"Ti133": "O109 1.76, O139 1.95, O128 1.95, O127 1.95, O123 1.97", "O139": "Al145 1.78, Ti133 1.95, Ti115 2.00", "Al145": "O139 1.78, Cl148 2.09, Cl147 2.18, Cl146 2.19", "Cl147": "Al145 2.18, Ti135 2.69"}, "bader_charges_e": {"Ti133": 2.31, "O139": -1.37, "Al145": 2.42, "Cl147": -0.77, "sum over the atoms from the gas": 0.08}, "gap_eV": {"r²SCAN+rVV10": 2.71, "HSE06-D3(BJ)": 3.77}, "dipole_e_Å": -0.49, "other_bonds_since_the_reactants": "Ti135–Cl147 and Ti138–Cl146 formed"}, {"state": "saddle 1", "is": "a saddle", "energy_eV": -1.76, "lengths_Å": {"Al145–O139": 1.81, "Cl147–Ti133": 3.27, "Al145–Cl147": 2.14, "O139–Ti133": 1.93}, "angles_deg": {"Cl147–Al145–O139": 94, "Ti133–O139–Al145": 112, "Al145–Cl147–Ti133": 67, "O139–Ti133–Cl147": 62}, "bonded_neighbours_Å": {"Ti133": "O109 1.77, O128 1.92, O139 1.93, O123 1.94, O127 1.96", "O139": "Al145 1.81, Ti133 1.93, Ti115 1.96", "Al145": "O139 1.81, Cl146 2.12, Cl147 2.14, Cl148 2.22", "Cl147": "Al145 2.14"}, "bader_charges_e": {"Ti133": 2.29, "O139": -1.34, "Al145": 2.41, "Cl147": -0.79, "sum over the atoms from the gas": 0.07}, "gap_eV": {"r²SCAN+rVV10": 2.25, "HSE06-D3(BJ)": 3.29}, "dipole_e_Å": -0.56, "other_bonds_since_the_reactants": "Ti136–Cl148 formed"}, {"state": "intermediate 1", "is": "a minimum", "energy_eV": -2.39, "lengths_Å": {"Al145–O139": 1.86, "Cl147–Ti133": 2.46, "Al145–Cl147": 2.38, "O139–Ti133": 2.0}, "other_bonds_since_the_reactants": "Ti136–Cl148 and O142–Al145 formed"}, {"state": "saddle 2", "is": "a saddle", "energy_eV": -2.28, "lengths_Å": {"Al145–O139": 1.81, "Cl147–Ti133": 2.31, "Al145–Cl147": 2.95, "O139–Ti133": 2.02}, "angles_deg": {"Cl147–Al145–O139": 67, "Ti133–O139–Al145": 111, "Al145–Cl147–Ti133": 72, "O139–Ti133–Cl147": 80}, "bonded_neighbours_Å": {"Ti133": "O109 1.92, O123 1.94, O128 1.95, O127 1.97, O139 2.02, Cl147 2.31", "O139": "Al145 1.81, Ti115 1.90, Ti133 2.02", "Al145": "O142 1.80, O139 1.81, Cl146 2.11, Cl148 2.25", "Cl147": "Ti133 2.31"}, "bader_charges_e": {"Ti133": 2.3, "O139": -1.33, "Al145": 2.44, "Cl147": -0.6, "sum over the atoms from the gas": 0.32}, "gap_eV": {"r²SCAN+rVV10": 2.3, "HSE06-D3(BJ)": 3.28}, "dipole_e_Å": -0.51, "other_bonds_since_the_reactants": "Ti136–Cl148 and O142–Al145 formed"}, {"state": "the path's end", "is": "a minimum", "energy_eV": -2.65, "lengths_Å": {"Al145–O139": 1.8, "Cl147–Ti133": 2.23, "Al145–Cl147": 3.62, "O139–Ti133": 2.01}, "bonded_neighbours_Å": {"Ti133": "O123 1.96, O127 1.97, O128 1.98, O139 2.01, O109 2.02, Cl147 2.23", "O139": "Al145 1.80, Ti115 1.96, Ti133 2.01", "Al145": "O139 1.80, O142 1.81, Cl148 2.09, Cl146 2.19", "Cl147": "Ti133 2.23"}, "bader_charges_e": {"Ti133": 2.3, "O139": -1.36, "Al145": 2.44, "Cl147": -0.52, "sum over the atoms from the gas": 0.38}, "gap_eV": {"r²SCAN+rVV10": 2.01, "HSE06-D3(BJ)": 2.98}, "dipole_e_Å": -0.56, "other_bonds_since_the_reactants": "Ti138–Cl146 and O142–Al145 formed"}]}, "structures": {"about": "Positions in Å of the reacting groups and the atoms that hold them, with the vacuum along +z. The slab is periodic in its plane, so two bonded atoms may be printed a cell apart. The minima and saddles are r²SCAN+rVV10's.", "the path's start": "O109 1.89 2.02 16.43; Ti115 1.89 3.97 17.19; O123 1.89 -0.83 17.41; O127 0.01 0.61 18.17; O128 3.76 0.61 18.17; Ti133 1.89 1.07 17.92; Ti135 3.80 -4.06 18.08; Ti136 -1.88 1.09 17.94; Ti138 -0.02 6.19 18.08; O139 1.89 2.81 18.81; O142 -1.88 2.70 18.79; Al145 1.89 3.63 20.38; Cl146 0.15 4.96 20.47; Cl147 3.63 4.95 20.47; Cl148 1.89 2.17 21.88", "saddle 1": "O109 2.03 2.02 16.45; Ti115 1.79 3.90 17.32; O123 1.92 -0.88 17.37; O127 0.03 0.59 17.94; O128 3.80 0.56 18.15; Ti133 1.95 0.99 17.88; Ti135 3.75 -4.07 17.96; Ti136 -1.87 1.11 18.05; Ti138 -0.05 6.22 18.00; O139 1.52 2.64 18.80; O142 -1.93 2.80 18.76; Al145 0.72 2.36 20.40; Cl146 0.24 4.32 21.05; Cl147 2.30 1.11 21.13; Cl148 -0.98 0.96 20.65", "saddle 2": "O109 2.04 2.09 16.54; Ti115 1.81 3.90 17.33; O123 1.91 -0.83 17.39; O127 0.00 0.63 17.92; O128 3.83 0.59 18.08; Ti133 1.93 0.98 18.11; Ti135 3.74 -4.04 17.96; Ti136 -1.92 1.04 17.97; Ti138 0.00 6.27 17.99; O139 1.33 2.78 18.79; O142 -1.51 2.84 18.70; Al145 -0.13 2.61 19.84; Cl146 -0.05 4.33 21.07; Cl147 1.92 0.57 20.38; Cl148 -1.34 0.86 20.57", "the path's end": "O109 1.97 2.07 16.57; Ti115 1.86 3.85 17.33; O123 1.89 -0.81 17.37; O127 -0.04 0.58 18.10; O128 3.83 0.61 18.02; Ti133 1.90 0.94 18.24; Ti135 3.76 -4.03 17.93; Ti136 -1.90 1.05 17.89; Ti138 0.02 6.24 18.06; O139 1.39 2.77 18.89; O142 -1.56 2.75 18.78; Al145 -0.12 3.02 19.83; Cl146 -0.10 5.13 20.41; Cl147 2.12 0.22 20.34; Cl148 -0.51 1.88 21.55"}, "run_times": ["search for the step's paths with the learned potential PET-MAD and D3(BJ) (148 atoms): 7,286 s on 16 vCPUs (AMD EPYC).", "first guesses at the step's saddles with the learned potential PET-MAD and D3(BJ) (148 atoms): 549 s on 16 vCPUs (AMD EPYC).", "searches for saddles and their ends with a learned potential, and not DFT, 3 runs (148 atoms): 25 to 128 s each on one shared H100.", "turning groups about their bonds, with no energies: 2 s on 4 vCPUs (AMD EPYC).", "relaxations with a learned potential, and not DFT, 2 runs (148 atoms): 33 to 56 s each on one shared H100.", "checks of the proposed structures with the learned potential PET-MAD and D3(BJ), 2 runs (148 atoms): 27 to 1,994 s each on 8 vCPUs (AMD EPYC, Intel Xeon).", "r²SCAN+rVV10 relaxation in VASP, with the learned potential PET-MAD choosing the steps, 7 runs (144 to 148 atoms): 577 to 1,140 s each on 32 vCPUs (AMD EPYC, Intel Xeon).", "r²SCAN+rVV10 single point in VASP, after a rough start in RPBE, 12 runs (144 to 148 atoms): 405 to 961 s each on 32 vCPUs (AMD EPYC, Intel Xeon).", "r²SCAN+rVV10 relaxation of a molecule in VASP, with the learned potential PET-MAD choosing the steps (4 atoms): 78 s on 8 vCPUs (AMD EPYC).", "r²SCAN+rVV10 single point of a molecule in VASP, after a rough start in RPBE (4 atoms): 102 s on 8 vCPUs (AMD EPYC).", "r²SCAN+rVV10 search for saddles and their ends in VASP, with the learned potential PET-MAD choosing the steps (148 atoms): 19,936 s on 32 vCPUs (Intel Xeon).", "search for the lowest product with the learned potential PET-MAD and D3(BJ) (148 atoms): 798 s on 16 vCPUs (AMD EPYC).", "rev-vdW-DF2 single point in VASP, after a rough start in RPBE, 6 runs (144 to 148 atoms): 345 to 1,099 s each on 16 vCPUs (AMD EPYC, Intel Xeon).", "RPBE single point in VASP, after a rough start in RPBE, 6 runs (144 to 148 atoms): 331 to 1,489 s each on 16 vCPUs (AMD EPYC, Intel Xeon).", "HSE06-D3(BJ) single point in VASP, after a rough start in RPBE, 6 runs (144 to 148 atoms): 1,837 to 2,859 s each on 32 vCPUs (AMD EPYC, Intel Xeon).", "rev-vdW-DF2 single point of a molecule in VASP, after a rough start in RPBE (4 atoms): 28 s on 8 vCPUs (AMD EPYC).", "RPBE single point of a molecule in VASP, after a rough start in RPBE (4 atoms): 21 s on 8 vCPUs (AMD EPYC).", "HSE06-D3(BJ) single point of a molecule in VASP, after a rough start in RPBE (4 atoms): 35 s on 8 vCPUs (AMD EPYC).", "r²SCAN+rVV10 force constants by finite differences in VASP, 5 runs (144 to 148 atoms): 6,306 to 11,268 s each on 32 vCPUs (AMD EPYC, Intel Xeon).", "r²SCAN+rVV10 force constants by finite differences in VASP (4 atoms): 658 s on 8 vCPUs (AMD EPYC)."]}